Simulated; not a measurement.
{"formula": "TiB2", "space_group": "P6/mmm", "property": "dilute substitutional solute", "of": {"solute": "Sb"}, "method": {"name": "r²SCAN supercell, relaxed in a fixed cell and corrected for its strain", "program": "dft", "known_error": "In pure non-magnetic metals, plain r²SCAN missed 22 measured heats of solution by 0.13 eV on average and up to 0.5, 32 changes of volume by 0.6 Å³ and up to 3.8, with transition metals' the worst, and 18 bindings with a vacancy by 0.07 eV and up to 0.2, and all three heats at saturation were 0.3 to 0.7 eV too high; no compound was checked."}, "notes": ["One atom of Sb took the place of one of Ti or B in a supercell of 81 atoms that repeats every 9.6 Å, and the atoms were relaxed in the fixed cell. Each of two unlike sites was calculated."], "caution": "Some of these results are doubtful; see the notes after them.", "values": {"replaces": "Ti", "heat_of_solution_from_its_element_eV": 6.18, "chemical_potential_of_the_replaced_atom_for_that_heat_from_its_element_eV": -3.35, "heat_of_solution_at_saturation_eV": 6.18, "change_of_volume_Å3_per_solute_atom": 7.9, "strongest_binding_with_a_neighbouring_vacancy_that_is_not_rare_at_that_chemical_potential_eV": 1.06, "that_vacancy_is_of": "Ti"}, "structure": {"cell": {"a": 3.025, "c": 3.222}, "sites": [["Ti", "1a", 0, 0, 0], ["B", "2d", "1/3", "2/3", 0.5]], "relaxed_in": "r²SCAN", "starting_structure": "a measured one from the Crystallography Open Database"}, "ground_state": {"method": "r²SCAN", "program": "dft", "energy_above_hull_meV_per_atom": 0, "magnetic_order": "none"}, "notes_on_the_results": {"notes": ["Its heat of solution on Ti is 6.18 eV, counted from rhombohedral Sb (space group R-3m). That is for the growth of the host that favours the solute most, with a chemical potential, counted from the element at 0 K, of −3.35 eV for Ti, in equilibrium with elemental B. The heat would be 7.89 eV on B, in the growth that favours each. So those differences needn't be site preferences. The Sb prefers the site of Ti to that of B by 3.25 eV where the host is grown poorest in Ti, and the site of B to that of Ti by 1.40 eV where it is poorest in B. None of the compounds of Sb that were calculated would form first in that growth, so the heat at saturation is the same. The higher the heat at saturation, the less dissolves.", "With the Sb on Ti, relaxing moves the nearest atoms: 12 B by 0.09 Å outwards. The Sb stays on the site, and as nearest neighbours has 12 B at 2.46 Å. By the cell's stress and the host's bulk modulus, each atom of Sb would swell the crystal by 7.9 Å³, or 93% of a mean atom's volume. For the fixed cell's strain, 0.05 eV has been taken off its energy there. For a large misfit, larger cells changed the heats by up to 0.2 eV in our three tests, and may change them by more. This state has no moments, and no run started with one on the solute.", "On B the Sb would change the volume by +20.7 Å³, and has 3 B at 2.05 Å.", "Its binding energy with a vacancy of Ti at 3.02 Å is 1.06 eV, so they attract. There the Sb, which is on Ti, moves 0.22 Å towards the empty site. With other neighbours it is 1.80 eV for B at 2.38 Å and 0.72 eV for Ti at 3.22 Å. Each is counted from the solute and the vacancy in cells of their own, with every cell corrected for its strain. A lone vacancy takes 2.08 eV on Ti and 3.40 eV on B, in the growth for which the heat of solution is given. The vacancies' order may differ at other chemical potentials. No other form of a vacancy was sought, such as one in which another element's atom has moved in or two neighbours have bonded, and that can be much cheaper. A kind that takes over 0.3 eV more than the cheapest is rare, and its binding doesn't count. The defects shift the Fermi level of so small a cell, which by our rough estimate may make the strongest binding that counts, 1.06 eV, too high by 0.1 eV.", "No site between the atoms was calculated. Each cell without a vacancy was relaxed again after the Sb had been pushed 0.3 Å off its place, so that no symmetry could hold it. That gained no more than 0.02 eV. The cells with a vacancy kept their starting symmetry. A lower form may still have been missed. Zero-point motion and the entropy of vibrations are left out."]}, "run_times": {"this_property": ["Choice of a supercell: 2 s on 16 vCPUs (Intel Xeon).", "r²SCAN single point, 17 runs: from 9 s (3 atoms, 5,832 k-points) to 5.3 min (80 atoms, 6×6×6 k-mesh) on 16 vCPUs (AMD EPYC), summing to 19 min.", "r²SCAN relaxation in a fixed cell, 16 runs (3×3×3 k-mesh): from 15 s (81 atoms, 4 steps) to 3.2 min (81 atoms, 5 steps) on 16 vCPUs, summing to 13 min.", "Together these used 8.7 vCPU-hours.", "Its runs, timed or not, include those on the perfect crystal, but not any shared ones behind its elements' energies and its competing phases."]}}